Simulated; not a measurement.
{"formula": "Ba3Al2Ge4", "space_group": "C2/m", "property": "plasma frequency and Fermi velocity", "method": {"name": "r²SCAN", "program": "The DFT code and BoltzTraP2 26.3.1", "known_error": "In our tests on 28 metals, its plasma frequencies missed the measured ones by 13% in the median and were mostly too high, most of all in the magnets Fe and FeSn, at 1.7 and 2.6 times the measured."}, "notes": ["BoltzTraP2 interpolated the bands from 574 irreducible k-points. The sums over the Fermi surface are at 300 K, without spin–orbit coupling. The plasma frequency is Drude's, unscreened. All electrons are taken to have one mean free path λ, which isn't calculated. Correlations that make electrons heavier are left out."], "caution": "The crystal's structure or ground state is in some doubt; see the notes after the results.", "values": {"plasma_frequency_eV": 2.09, "rms_fermi_velocity_1e5_m_per_s": 2.97, "resistivity_times_mean_free_path_1e-16_ohm_m2": 36.5, "lowest_plasma_frequency_eV": 1.49, "highest_plasma_frequency_eV": 2.36, "resistivity_times_mean_free_path_along_best_axis_1e-16_ohm_m2": 29.9, "resistivity_times_mean_free_path_along_worst_axis_1e-16_ohm_m2": 58.5}, "structure": {"cell": {"a": 17.578, "b": 4.401, "c": 7.524, "beta": 114.8}, "sites": [["Ba", "2a", 0, 0, 0], ["Ba", "4i", 0.1502, 0, 0.5707], ["Al", "4i", 0.3284, 0, 0.0514], ["Ge", "4i", 0.2037, 0, 0.153], ["Ge", "4i", 0.4854, 0, 0.3302]], "relaxed_in": "r²SCAN", "starting_structure": "a calculated one from the Alexandria database"}, "ground_state": {"method": "r²SCAN", "program": "dft", "energy_above_hull_meV_per_atom": 49, "magnetic_order": "none"}, "notes_on_the_results": {"notes": ["The plasma frequency is 2.36 eV at 32° from the normal to the ab plane, 2.30 along b and 1.49 at 14° from [10−1], with a root mean square of 2.09. On their own k-mesh, these sums have 0.55 states per eV and atom at the Fermi level.", "The resistivity times λ is 29.9 × 10⁻¹⁶ Ω m² at 30° from the normal to the ab plane, 31.6 along b and 58.5 at 12° from [10−1], with a harmonic mean of 36.5.", "The remaining notes are on the crystal's structure and ground state.", "The crystal lies 49 meV per atom above another structure of this formula, one built by analogy with a form of Sr₃Al₂Ge₄, in space group C2/m too but with its atoms arranged differently."]}, "run_times": {"this_property": ["r²SCAN single point with band energies, 5 runs (9 atoms, 200 k-points): from 11 s (bands at 85 k-points) to 23 s (bands at 320 k-points) on 16 vCPUs, summing to 74 s.", "BoltzTraP2, band interpolation and Boltzmann transport, 3 runs (9 atoms, 4 bands): from 2 s (85 irreducible k-points) to 3 s (574 irreducible k-points) on 4 vCPUs (Intel Xeon), summing to 7 s.", "Together these used 20 vCPU-minutes."]}}